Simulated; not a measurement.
{"formula": "BaCa3Rh", "space_group": "Imm2", "property": "Bader charges", "method": {"name": "r²SCAN, with Bader's analysis of the density", "program": "our DFT code", "known_error": "In our tests on over 100 crystals, our DFT code's and VASP's mean charges of an element differed by 0.01 e in the median, and by about 0.3 e at most, in perchlorates, where our DFT code's match a calculation with all the electrons."}, "notes": ["Sites are numbered by element in the order of the structure's list, and are given only where an element's atoms differ by 0.05 e or more.", "A Bader charge is not an oxidation state: in a salt it's usually smaller, and in an alloy it also counts how the atoms share the space.", "Our own script averages the atoms' charges, and gives any maximum of the density on a bond between two like atoms of a non-metal or metalloid to those atoms.", "Electrons between the atoms, as in an electride, count as an atom's unless the density has a maximum there."], "structure": {"cell": {"a": 9.11, "b": 9.44, "c": 8.701}, "sites": [["Ba", "4d", 0, 0.2008, 0], ["Ca", "4c", 0.2014, 0, 0.3646], ["Ca", "4c", 0.2971, 0, 0.74], ["Ca", "4d", 0, 0.2988, 0.5971], ["Rh", "2a", 0, 0, 0.6415], ["Rh", "2b", 0, 0.5, 0.9422]], "relaxed_in": "r²SCAN", "starting_structure": "a calculated one from the Alexandria database"}, "values": {"mean_charges_e": {"Ba": 0.77, "Ca": 0.76, "Rh": -3.05}, "charges_of_unlike_sites_e": {"Ca1": 0.83, "Ca2": 0.53, "Ca3": 0.92, "Rh1": -3.28, "Rh2": -2.83}, "mean_basin_volumes_Å3": {"Ba": 37.8, "Ca": 30.2, "Rh": 58.7}}, "ground_state": {"method": "r²SCAN", "program": "our DFT code", "energy_above_hull_meV_per_atom": 28, "magnetic_order": "none"}, "run_times": {"this_property": ["Our DFT code, r²SCAN single point with Bader charges (10 atoms, 256 k-points): 94 s on 4 vCPUs (Intel Xeon)."]}}